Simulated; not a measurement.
{"formula": "Sr8MgAl2", "space_group": "Immm", "property": "Bader charges", "method": {"name": "r²SCAN, with Bader's analysis of the density", "program": "our DFT code", "known_error": "In our tests on over 100 crystals, our DFT code's and VASP's mean charges of an element differed by 0.01 e in the median, and by about 0.3 e at most, in perchlorates, where our DFT code's match a calculation with all the electrons."}, "notes": ["Sites are numbered by element in the order of the structure's list, and are given only where an element's atoms differ by 0.05 e or more.", "A Bader charge is not an oxidation state: in a salt it's usually smaller, and in an alloy it also counts how the atoms share the space.", "Our own script averages the atoms' charges, and gives any maximum of the density on a bond between two like atoms of a non-metal or metalloid to those atoms.", "Electrons between the atoms, as in an electride, count as an atom's unless the density has a maximum there."], "caution": "The crystal's structure or ground state is in some doubt; see the notes after the results.", "structure": {"cell": {"a": 5.681, "b": 9.671, "c": 16.387}, "sites": [["Sr", "4g", 0, 0.3232, 0], ["Sr", "4i", 0, 0, 0.1407], ["Sr", "8l", 0, 0.2087, 0.3386], ["Mg", "2b", 0, 0.5, 0.5], ["Al", "4j", 0.5, 0, 0.3043]], "relaxed_in": "r²SCAN", "starting_structure": "a calculated one from the Alexandria database"}, "values": {"mean_charges_e": {"Sr": 0.99, "Mg": -2.28, "Al": -2.84}, "charges_of_unlike_sites_e": {"Sr1": 0.88, "Sr2": 0.89, "Sr3": 1.11}, "mean_basin_volumes_Å3": {"Sr": 29.4, "Mg": 72.3, "Al": 71.5}}, "ground_state": {"method": "r²SCAN", "program": "our DFT code", "energy_above_hull_meV_per_atom": 92, "magnetic_order": "ferromagnetic", "kind_of_order_is_decided_in_this_method": false}, "notes_on_the_results": {"notes": ["The remaining notes are on the crystal's structure and ground state.", "The magnetic order is undecided, since a rougher run with opposed spins, which are slight within the atomic spheres, ended near or below parallel spins and wasn't followed up. DFT often gives a metal weak moments that the real one lacks, so this one's may not be real."]}, "run_times": {"this_property": ["Our DFT code, r²SCAN single point with Bader charges (11 atoms, 225 k-points, spin-polarised): 1.7 min on 16 vCPUs (Intel Xeon)."]}}